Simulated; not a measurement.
{"formula": "C11H10Cu2I2N2S", "space_group": "P-1", "property": "one free layer's structure and bands, and the energy to peel it off the crystal", "method": {"name": "r²SCAN+rVV10, with HSE06 for the gap that is marked so", "program": "dft", "known_error": "In our tests its exfoliation energies lay within the wide scatter of measurements for three crystals and 35% under the one measurement for a fourth, the gaps of 11 monolayers were on average a fifth narrower than tunnelling spectra give on a substrate (which itself narrows them), and the ionisation energies of three dichalcogenides were within 0.15 eV of the usual values on a substrate, so that with the narrow gaps their affinities came out 0.4 to 0.6 eV too large, while wide-gap BN's ionisation energy was 1.5 eV too small. Those tests were all without HSE06."}, "notes": ["Here k is in the reciprocal vectors of the layer's cell.", "The layer's other figures leave out spin–orbit coupling.", "The shortest contact between the crystal's layers is H–H.", "The layer was relaxed with about 14 Å of vacuum between its images, keeping its symmetry, and wasn't tested for distortions or unstable vibrations. Its cell is converged to about 0.3% by its stress, with any steps made between relaxations in fixed cells.", "The space group and the ground state are the bulk crystal's, as are the sizes of the errors in the later notes, though their warnings about the method hold for the layer too.", "The remaining notes are on the crystal's structure and ground state.", "r²SCAN binds monovalent Cu in halides too weakly against divalent Cu and the metal, by 0.3 to 0.5 eV for each Cu atom in our tests against measurement. So it makes the real CuCl, CuBr and CuI unstable, and halides with less Cu too stable.", "r²SCAN+rVV10 puts Cu's and Ag's filled d levels too high, so such a compound's gap is typically 0.6 to 1.1 eV too narrow, and can close."], "caution": "Some of these results are doubtful; see the notes after them.", "structure": {"free_layer": {"layer_group_in_its_standard_setting": "p-1", "cell": {"a": 7.552, "b": 11.822, "gamma": 90.18}, "columns": ["element", "x", "y", "height_Å"], "atoms": [["N", 0.195, 0.3675, -2.184], ["N", 0.3467, 0.1214, -0.505], ["N", 0.6533, 0.8786, 0.505], ["N", 0.805, 0.6325, 2.184], ["H", 0.4594, 0.2891, -5.349], ["H", 0.166, 0.1994, -4.884], ["H", 0.5804, 0.429, -3.68], ["H", 0.9336, 0.1627, -3.251], ["H", 0.846, 0.304, -3.15], ["H", 0.6683, 0.1123, -2.816], ["H", 0.3596, 0.0545, -2.404], ["H", 0.4047, 0.4704, -1.653], ["H", 0.6384, 0.8086, -1.381], ["H", 0.3275, 0.7419, -1.137], ["H", 0.6725, 0.2581, 1.137], ["H", 0.3616, 0.1914, 1.381], ["H", 0.5953, 0.5296, 1.653], ["H", 0.6404, 0.9456, 2.404], ["H", 0.3317, 0.8877, 2.816], ["H", 0.154, 0.696, 3.15], ["H", 0.0664, 0.8373, 3.251], ["H", 0.4196, 0.571, 3.68], ["H", 0.834, 0.8006, 4.884], ["H", 0.5406, 0.7109, 5.349], ["Cu", 0.0379, 0.4152, -0.662], ["Cu", 0.0905, 0.085, -0.34], ["Cu", 0.9095, 0.9151, 0.34], ["Cu", 0.9621, 0.5848, 0.662], ["C", 0.3855, 0.3112, -4.459], ["C", 0.2221, 0.2616, -4.209], ["C", 0.4531, 0.3883, -3.544], ["C", 0.1293, 0.2926, -3.069], ["C", 0.9483, 0.2459, -2.793], ["C", 0.3549, 0.413, -2.411], ["C", 0.6061, 0.1344, -1.88], ["C", 0.4334, 0.1009, -1.651], ["C", 0.696, 0.1926, -0.873], ["C", 0.5651, 0.8236, -0.468], ["C", 0.3923, 0.7865, -0.327], ["C", 0.6077, 0.2135, 0.327], ["C", 0.4349, 0.1764, 0.468], ["C", 0.304, 0.8074, 0.873], ["C", 0.5666, 0.8991, 1.651], ["C", 0.3939, 0.8656, 1.88], ["C", 0.6451, 0.587, 2.411], ["C", 0.0517, 0.7541, 2.793], ["C", 0.8707, 0.7074, 3.069], ["C", 0.5469, 0.6117, 3.544], ["C", 0.7779, 0.7384, 4.209], ["C", 0.6145, 0.6888, 4.459], ["S", 0.9198, 0.2339, -0.989], ["S", 0.0802, 0.7661, 0.989], ["I", 0.006, 0.9315, -2.169], ["I", 0.8081, 0.5593, -1.596], ["I", 0.1919, 0.4407, 1.596], ["I", 0.994, 0.0685, 2.169]], "relaxed_in": "r²SCAN+rVV10"}, "bulk_crystal": {"cell": {"a": 7.62, "b": 8.358, "c": 11.757, "alpha": 93.45, "beta": 91.34, "gamma": 109.84}, "sites": [["N", "2i", 0.1274, 0.4238, 0.3769], ["N", "2i", 0.2003, 0.22, 0.1219], ["H", "2i", 0.0173, 0.297, 0.0259], ["H", "2i", 0.0209, 0.1927, 0.4487], ["H", "2i", 0.0929, 0.888, 0.2863], ["H", "2i", 0.1167, 0.3822, 0.7706], ["H", "2i", 0.2057, 0.6509, 0.2997], ["H", "2i", 0.2273, 0.1561, 0.7989], ["H", "2i", 0.2631, 0.9471, 0.9321], ["H", "2i", 0.3068, 0.856, 0.6078], ["H", "2i", 0.4131, 0.0735, 0.3179], ["H", "2i", 0.4937, 0.0875, 0.1757], ["Cu", "2i", 0.3916, 0.4476, 0.4122], ["Cu", "2i", 0.4302, 0.4095, 0.0804], ["C", "2i", 0.0155, 0.715, 0.5991], ["C", "2i", 0.0283, 0.2005, 0.0805], ["C", "2i", 0.0704, 0.9719, 0.2251], ["C", "2i", 0.0872, 0.541, 0.3181], ["C", "2i", 0.092, 0.4769, 0.7199], ["C", "2i", 0.1064, 0.0512, 0.8212], ["C", "2i", 0.1275, 0.9344, 0.8945], ["C", "2i", 0.1994, 0.7423, 0.6319], ["C", "2i", 0.2212, 0.1073, 0.1936], ["C", "2i", 0.239, 0.6212, 0.6943], ["C", "2i", 0.4156, 0.1348, 0.2383], ["S", "2i", 0.4671, 0.6352, 0.7374], ["I", "2i", 0.3738, 0.6939, 0.0658], ["I", "2i", 0.3974, 0.2275, 0.563]], "relaxed_in": "r²SCAN+rVV10", "starting_structure": "a measured one from the Crystallography Open Database"}}, "values": {"exfoliation_energy_meV_per_Å2": 17.6, "exfoliation_energy_meV_per_atom": 28, "layer_band_gap_eV": 1.78, "layer_gap_is_direct": null, "layer_least_direct_gap_eV": 1.82, "layer_least_direct_gap_at": "Γ", "layer_band_gap_hse06_eV": 2.77, "layer_band_gap_with_spin_orbit_eV": 1.75, "layer_ionisation_energy_eV": 3.98, "layer_electron_affinity_eV": 2.2, "layer_magnetic_order": "none", "layer_thickness_between_outermost_nuclei_Å": 10.7, "layer_strain_when_freed_percent": {"least": -1.4, "greatest": 1.1}, "layer_spacing_in_the_crystal_Å": 7.84, "shortest_contact_between_layers_Å": 2.33}, "ground_state": {"method": "r²SCAN+rVV10", "program": "dft", "energy_above_hull_meV_per_atom": 224, "magnetic_order": "none"}, "notes_on_the_results": {"notes": ["The crystal's layers may have a better stacking, from which peeling would take more, but the search for it didn't settle.", "The layer's gap comes out indirect, with its valence top at k = (0.5, 0) and its conduction bottom at k = (0, 0.5), but by under 0.1 eV, too little for the method to settle.", "In HSE06, by the DFT code, at the same positions and without spin–orbit coupling, the layer's gap is 2.77 eV, direct or nearly so. The crystal's gap in HSE06 is 2.78 eV.", "In the DFT code's r²SCAN+rVV10, the layer's gap is 1.75 eV with spin–orbit coupling and 1.78 eV without."]}, "run_times": {"this_property": ["r²SCAN+rVV10 single point, 13 runs (56 atoms): from 11 s (24 k-points) to 20 s (6 k-points, cell with vacuum) on 16 vCPUs (AMD EPYC), summing to 3.4 min.", "r²SCAN+rVV10 relaxation in a fixed cell, 6 runs (56 atoms, 6 k-points, cell with vacuum): from 49 s (9 steps) to 2.3 min (15 steps) on 16 vCPUs (AMD EPYC), summing to 6.9 min.", "r²SCAN+rVV10 single point with band energies, 4 runs (56 atoms, 6 k-points, cell with vacuum): from 63 s (bands at 29 k-points) to 87 s (bands at 44 k-points) on 16 vCPUs (AMD EPYC), summing to 4.8 min.", "HSE06 single point with band energies, 2 runs (56 atoms): 50 s (18 k-points, bands at 3 k-points) and 80 s (4 k-points, bands at 2 k-points, cell with vacuum) on 32 vCPUs (AMD EPYC).", "r²SCAN+rVV10+SOC single point with band energies (56 atoms, 4 k-points, bands at 14 k-points, cell with vacuum): 82 s on 16 vCPUs (AMD EPYC).", "Together these used 5.6 vCPU-hours."]}}